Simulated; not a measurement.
{"formula": "C10H4ClMnO4S", "space_group": "P-1", "property": "spin–orbit splittings at the band edges", "method": {"name": "r²SCAN with spin–orbit coupling", "program": "dft", "known_error": "In our tests on 11 semiconductors with no atom heavier than tellurium, r²SCAN's split-off energies were typically 5% under the measured ones (in Carrier and Wei, arXiv:cond-mat/0403409), while its gaps are usually too narrow, and its spin splittings have had only one test against measurement (Sakano et al., arXiv:1205.3005)."}, "notes": ["The bands, and so the gap, were made self-consistent with spin–orbit coupling, with no atom moved.", "The crystal has an inversion, which with time reversal keeps every level twofold, so no band's spins are split.", "Coordinates of k are in the reciprocal axes of the conventional cell.", "The remaining notes are on the crystal's structure and ground state.", "In a crystal of molecules, the gap in r²SCAN+rVV10 was typically 35 to 45% narrower than by G₀W₀ in our tests."], "values": {"r²SCAN_gap_without_the_coupling_eV": 2.27, "r²SCAN_gap_with_the_coupling_eV": 2.27, "valence_top_at": "zone-boundary point k = (0.5, 0.5, 0)", "conduction_bottom_at": "zone-boundary point k = (0, 0.5, 0.5)", "valence_spin_splitting_meV": 0, "valence_spin_splitting_coefficient_α_eV_Å": 0, "conduction_spin_splitting_meV": 0, "conduction_spin_splitting_coefficient_α_eV_Å": 0}, "structure": {"cell": {"a": 8.109, "b": 8.724, "c": 9.301, "alpha": 67.77, "beta": 67.86, "gamma": 66.11}, "sites": [["Mn", "2i", 0.1289, 0.2689, 0.0346], ["H", "2i", 0.1662, 0.8494, 0.617], ["H", "2i", 0.2125, 0.5864, 0.3777], ["H", "2i", 0.4465, 0.9358, 0.463], ["H", "2i", 0.4933, 0.6758, 0.2254], ["C", "2i", 0.056, 0.7636, 0.0094], ["C", "2i", 0.1402, 0.0806, 0.2033], ["C", "2i", 0.3014, 0.324, 0.0752], ["C", "2i", 0.3006, 0.7532, 0.6232], ["C", "2i", 0.3068, 0.1312, 0.913], ["C", "2i", 0.3134, 0.582, 0.7148], ["C", "2i", 0.3492, 0.4914, 0.3773], ["C", "2i", 0.3661, 0.3188, 0.4614], ["C", "2i", 0.4596, 0.8032, 0.5348], ["C", "2i", 0.4903, 0.4595, 0.7101], ["O", "2i", 0.157, 0.9538, 0.3052], ["O", "2i", 0.167, 0.7877, 0.0382], ["O", "2i", 0.4074, 0.3587, 0.0998], ["O", "2i", 0.4216, 0.0349, 0.843], ["S", "2i", 0.1018, 0.5266, 0.8143], ["Cl", "2i", 0.1675, 0.2507, 0.5584]], "relaxed_in": "r²SCAN+rVV10", "starting_structure": "a measured one from the Crystallography Open Database"}, "ground_state": {"method": "r²SCAN+rVV10", "program": "dft", "energy_above_hull_meV_per_atom": 340, "magnetic_order": "none"}, "notes_on_the_results": {"notes": ["Without the coupling, neither edge is a threefold level that lies clear of the other bands, so no split-off energy is given."]}, "run_times": {"this_property": ["r²SCAN single point, 2 runs (42 atoms): 9 s (3×3×3 k-mesh) and 12 s (80 k-points) on 16 vCPUs.", "r²SCAN single point with band energies, 2 runs (42 atoms, 3×3×3 k-mesh): 26 s (bands at 97 k-points) and 43 s (bands at 55 k-points) on 16 vCPUs.", "r²SCAN+SOC single point with band energies (42 atoms, 3×3×3 k-mesh, with a search for the band edges over many further k-points): 28 s on 16 vCPUs (AMD EPYC).", "Together these used 31 vCPU-minutes."]}}